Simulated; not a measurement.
{"formula": "Sc2Rh", "space_group": "I4/mcm", "property": "orbital make-up of the electronic states", "method": {"name": "r²SCAN, with Löwdin's projections of the states", "program": "our DFT code", "known_error": "In our tests on 61 crystals, our DFT code and VASP agreed within 0.05 eV on a centre and 1 point on a share nine times in ten, but another choice of orbitals often changes a share by 10 to 60% of itself, and typically moves a centre by 0.1 eV, or by 0.3 for an early metal's d and 0.7 for a metal's p."}, "notes": ["Our DFT code projects the states on free atoms' orbitals, made orthogonal by Löwdin's method, and our own script averages over energy, so counts and shares are approximate.", "A shell's centre is the mean energy of the middle 80% of its filled states, over all its element's atoms, and its marks are the means around their 10% and 90% points. Its count includes its share of the bonds, so a formally empty shell has one too.", "Energies are from the Fermi level, and states are counted down to −12 eV, or −17 for Sc 3d. A shell may have gaps between its marks, so its centre is a mean and needn't be a level. Weight in a distant band can pull a mark far out, and the centre too.", "Densities of states are of both spins, and are converged to about 5%, except beside narrow peaks and in dips. Those at the Fermi level are averaged over about 0.1 eV, so beside a steep edge they take in its tail.", "The rest of the states lies in shells that aren't named, such as most elements' outer s, or in no orbital, as between the atoms. Most metals' empty p shells aren't projected on, so their neighbours' counts and shares take in part of that weight.", "The d shell of Sc is wide enough to take in part of the neighbours' states, so its weight in the filled states and at the Fermi level can be too high."], "caution": "The crystal's structure or ground state is in some doubt; see the notes after the results.", "values": {"filled_shells": {"Sc 3d": {"electrons_per_atom": 1.7, "centre_eV": -1.85, "lower_mark_eV": -3.7, "upper_mark_eV": -0.2}, "Rh 4d": {"electrons_per_atom": 8.4, "centre_eV": -2.96, "lower_mark_eV": -3.9, "upper_mark_eV": -1.8}}, "states_at_the_fermi_level_per_eV_per_atom": 1.01, "mean_states_per_eV_per_atom_in_ranges_from_the_fermi_level": {"−1.5 to 0 eV": 0.61, "−0.3 to 0 eV": 0.91, "0 to 0.3 eV": 1.21, "0 to 1.5 eV": 1.24}, "shares_at_the_fermi_level_percent": {"Sc 3d": 75, "Rh 4d": 6, "the rest": 19}, "states_at_the_fermi_level_per_eV_per_atom_of_its_element": {"Sc 3d": 1.13, "Rh 4d": 0.17}}, "structure": {"cell": {"a": 6.412, "c": 5.835}, "sites": [["Sc", "8h", 0.1772, 0.6772, 0], ["Rh", "4a", 0, 0, 0.25]], "relaxed_in": "r²SCAN", "starting_structure": "a calculated one from the Alexandria database"}, "ground_state": {"method": "r²SCAN", "program": "our DFT code", "energy_above_hull_meV_per_atom": 29, "magnetic_order": "ferromagnetic", "kind_of_order_is_decided_in_this_method": false}, "notes_on_the_results": {"notes": ["Within 1.5 eV of the Fermi level the density of states, per eV and atom and averaged over about 0.1 eV, is highest (1.53) at +1.05 eV. Within 1.5 eV of the Fermi level it is lowest (0.41) at −0.55 eV.", "The remaining notes are on the crystal's structure and ground state.", "The magnetic order is undecided, since the lowest states are too close to rank with confidence. DFT often gives a metal weak moments that the real one lacks, so this one's may not be real."]}, "run_times": {"this_property": ["Our DFT code, r²SCAN single point with density of states (6 atoms, 8×8×8 k-mesh, 15×15×15 k-mesh for the density of states, spin-polarised): 23 s on 16 vCPUs (AMD EPYC)."]}}